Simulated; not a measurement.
{"reaction": "[Lu(NEtMe)3]2 → 2 Lu(NEtMe)3", "what": "Splitting the dimer of tris(ethylmethylamido)lutetium, in the gas", "ligands": {"NEtMe": "ethylmethylamido"}, "about": "Each species is calculated as one uncharged molecule in vacuum, in its lowest form found, whatever its form in a real solid, liquid or vapour. Molecules are chosen to fill series, and some have never been made.", "series": ["Splitting the dimer of M(NEtMe)3, in the gas", "Splitting the dimer of LuZ3, in the gas"], "method": {"program": "The DFT code, in Gaussian basis sets, with all electrons and scalar relativity (X2C).", "structures": "Shapes, conformers and spins were searched with the learned potential OrbMol-v2. The lowest few of each spin were then relaxed in PBE0-D3(BJ), which also gave the harmonic vibrations. That used x2c-TZVPPall on C and H, and the energies' basis on other atoms.", "energies": "Single points on those structures, each with a search for lower electronic states, in x2c-TZVPPall (quadruple zeta from K on) with added diffuse functions, and with no counterpoise correction. Open shells are unrestricted, and so is a singlet where that lowers it. Each species has the spin that is lowest in ωB97M-V, which is the main method. ωB97M(2) is a double hybrid.", "thermal_terms": "An ideal gas at 1 bar, of rigid rotors with PBE0-D3(BJ)'s unscaled harmonic vibrations. The entropy of modes under about 100 cm⁻¹ is damped by Grimme's formula. Only one conformer counts, so entropies and free energies of floppy molecules are rough. All the methods share these terms, and the spin–orbit shift.", "charges_and_bond_orders": "Intrinsic charges and spin populations come from the DFT code's own form of intrinsic atomic orbitals, and bond orders are Wiberg–Mayer indices in similar orbitals.", "spin_orbit_coupling": "Its shift is that of self-consistent two-component PBE0, in a triple-zeta basis with spin–orbit core potentials on heavy atoms. A light degenerate radical has its first-order lowering instead, and a free F, Cl or Br atom has its hydride's shift plus that lowering (an atom's from the DFT code's built-in PBE atom)."}, "check_against_measurements": "This reaction counts as unchecked, as the check had too few cases like it. On 20 measured enthalpies of splitting dimers (halides of Li, Na, K, Al, Ga, In, Sn and Fe, and Al2Me6), ωB97M-V is off by a mean of 5 kJ/mol (3.1%), and passes the marks that were set beforehand.", "check_of_the_search": "Of 139 random reactions that were searched again, with 2.5 times the effort and other random starts, 0 of 263 species and 2 of 32 saddles came out over 4 kJ/mol lower. The largest fall in a barrier was 41 kJ/mol (13%). The reaction enthalpies moved by a mean of 0.1 kJ/mol (0.04%). That leaves out 1 whose repeat hadn't ended.", "products_less_reactants": {"enthalpy_at_298_K_kJ_per_mol": {"ωB97M-V": 264.8, "PBE0-D3(BJ)": 255.1, "r²SCAN-D4": 244.1, "ωB97M(2)": 264.0}, "agreement": "The 4 values agree on its sign. They span 21 kJ/mol, or 8% of ωB97M-V's.", "its_parts_kJ_per_mol": {"ωB97M-V electronic energy": 276.5, "spin–orbit shift": -0.8, "PBE0-D3(BJ) zero-point energy": -10.4, "heating to 298 K": -0.5}, "PBE0-D3(BJ)_entropy_at_298_K_J_per_mol_K": 209, "ωB97M-V_Gibbs_energy_at_1_bar_kJ_per_mol": {"298 K": 202, "500 K": 158, "700 K": 115}, "D3(BJ)_dispersion's_part_of_PBE0's_value_kJ_per_mol": 60.5}, "ceilings_on_the_rate": {"method": "A rough ceiling, as no path was searched: the equilibrium constant, times the rate at which the two products would rejoin if every collision of hard spheres 5 Å across did so, and at most kT/h. A barrier to rejoining, a change of spin or the need to line up makes the real rate lower, perhaps by powers of ten. It's the forward rate alone, in the high-pressure limit, so a small molecule at a reactor's pressure can be far slower, and a surface far faster. The rates aren't checked against measurements, and an error of 10 kJ/mol changes one 8-fold at 300 °C. The methods share their entropies, whose error can be tenfold too, and isn't in the spread.", "200 °C": {"log10_of_the_rate_per_s": {"ωB97M-V": -9.0, "PBE0-D3(BJ)": -7.9, "r²SCAN-D4": -6.7, "ωB97M(2)": -8.9}, "spread_across_methods_in_powers_of_ten": 2.3, "in_ωB97M-V": {"set_by": "the products' parting", "ΔH_kJ_per_mol": 262, "log10_of_the_prefactor_of_exp(−ΔH/RT)_per_s": 20.0}}, "300 °C": {"log10_of_the_rate_per_s": {"ωB97M-V": -3.9, "PBE0-D3(BJ)": -3.0, "r²SCAN-D4": -2.0, "ωB97M(2)": -3.8}, "spread_across_methods_in_powers_of_ten": 1.9, "in_ωB97M-V": {"set_by": "the products' parting", "ΔH_kJ_per_mol": 260, "log10_of_the_prefactor_of_exp(−ΔH/RT)_per_s": 19.9}}, "400 °C": {"log10_of_the_rate_per_s": {"ωB97M-V": -0.3, "PBE0-D3(BJ)": 0.4, "r²SCAN-D4": 1.3, "ωB97M(2)": -0.3}, "spread_across_methods_in_powers_of_ten": 1.6, "in_ωB97M-V": {"set_by": "the products' parting", "ΔH_kJ_per_mol": 259, "log10_of_the_prefactor_of_exp(−ΔH/RT)_per_s": 19.8}}}, "species": [{"species": "[Lu(NEtMe)3]2", "name": "tris(ethylmethylamido)lutetium dimer", "formula": "C18H48Lu2N6", "spin": "singlet", "starts_relaxed": {"by the learned potential": 96, "by DFT, until clearly higher": 3}, "in_PBE0-D3(BJ)": {"bonds_to_the_centre": [{"ligand": "NEtMe", "count": 1, "binds": "bridging", "distances_Å": {"Lu–N": [2.317, 2.338]}, "sum_of_those_bonds'_orders": 0.97, "ligand's_intrinsic_charge_e": -0.34}, {"ligand": "NEtMe", "count": 2, "distances_Å": {"Lu–N": 2.11}, "bond_order": 0.91, "relaxed_force_constant_N_per_m": 240, "ligand's_intrinsic_charge_e": -0.38}, {"ligand": "NEtMe", "count": 1, "binds": "bridging", "distances_Å": {"Lu–N": [2.318, 2.324]}, "sum_of_those_bonds'_orders": 1.0, "ligand's_intrinsic_charge_e": -0.32}, {"ligand": "NEtMe", "count": 2, "distances_Å": {"Lu–N": 2.128}, "bond_order": 0.85, "relaxed_force_constant_N_per_m": 224, "ligand's_intrinsic_charge_e": -0.42}], "angles_degrees": {"N–Lu–N": [85, 106, 111, 112, 126]}, "distance_between_the_centres_Å": 3.376, "bond_order_between_the_centres": 0.04, "centre's_charge_e": {"intrinsic": 1.1, "Bader": 2.06}, "dipole_moment_D": 1.58, "highest_filled_level_eV": -5.29, "orbital_gap_eV": 4.83, "zero_point_energy_kJ_per_mol": 1724.5, "entropy_at_298_K_J_per_mol_K": 998, "strongest_harmonic_infrared_bands_[cm⁻¹,km/mol]": [[2916, 205], [2924, 346], [2936, 498], [2974, 387], [3124, 177]], "atoms_Å": "Lu 0.000 0.000 0.000; C -2.207 2.563 -0.317; C -2.283 1.610 -1.503; N -1.000 0.997 -1.863; C -0.160 1.969 -2.560; H -1.498 3.374 -0.493; H -1.917 2.032 0.597; H -3.181 3.016 -0.122; H -2.692 2.155 -2.366; H -3.001 0.816 -1.277; H -0.621 2.312 -3.498; H 0.812 1.535 -2.814; H 0.049 2.867 -1.968; C -3.945 -0.535 1.256; C -2.658 -1.240 0.842; N -1.440 -0.687 1.381; C -1.337 -0.834 2.808; H -4.807 -0.986 0.759; H -3.911 0.524 0.992; H -4.107 -0.605 2.332; H -2.610 -1.221 -0.261; H -2.752 -2.309 1.105; H -1.458 -1.884 3.124; H -0.356 -0.499 3.154; H -2.084 -0.249 3.365; C 2.479 -0.741 -2.334; C 1.815 -1.990 -1.796; N 0.414 -1.789 -1.414; C -0.082 -3.047 -0.857; H 2.470 0.064 -1.593; H 1.998 -0.404 -3.255; H 3.523 -0.945 -2.577; H 1.886 -2.787 -2.552; H 2.384 -2.352 -0.927; H -1.102 -2.943 -0.485; H 0.533 -3.386 -0.012; H -0.070 -3.861 -1.597; Lu -0.992 -0.977 -3.076; C 0.754 -3.151 -6.059; C -0.380 -2.167 -5.795; N -0.023 -1.034 -4.969; C 0.834 -0.109 -5.658; H 1.582 -2.676 -6.588; H 0.410 -3.991 -6.668; H 1.143 -3.547 -5.117; H -0.784 -1.827 -6.766; H -1.204 -2.713 -5.311; H 0.981 0.802 -5.069; H 0.408 0.205 -6.626; H 1.838 -0.507 -5.872; C -3.453 -0.079 -4.619; C -3.939 -1.319 -3.890; N -2.918 -1.904 -3.058; C -3.416 -3.096 -2.430; H -3.150 0.704 -3.914; H -4.242 0.352 -5.237; H -2.608 -0.304 -5.279; H -4.829 -1.054 -3.291; H -4.298 -2.047 -4.640; H -3.774 -3.836 -3.166; H -4.265 -2.893 -1.756; H -2.646 -3.589 -1.834; C 2.024 3.013 0.420; C 2.589 1.808 1.143; N 1.767 0.649 0.963; C 2.295 -0.498 1.655; H 1.986 2.837 -0.658; H 2.634 3.901 0.589; H 1.011 3.232 0.768; H 2.696 2.049 2.215; H 3.618 1.624 0.783; H 2.377 -0.346 2.744; H 1.643 -1.380 1.526; H 3.292 -0.799 1.294"}}, {"species": "Lu(NEtMe)3", "name": "tris(ethylmethylamido)lutetium", "formula": "C9H24LuN3", "spin": "singlet", "starts_relaxed": {"by the learned potential": 48, "by DFT, until clearly higher": 2}, "in_PBE0-D3(BJ)": {"bonds_to_the_centre": [{"ligand": "NEtMe", "count": 3, "distances_Å": {"Lu–N": 2.116}, "bond_order": 0.9, "relaxed_force_constant_N_per_m": 232, "ligand's_intrinsic_charge_e": -0.37}], "angles_degrees": {"N–Lu–N": [110]}, "centre's_charge_e": {"intrinsic": 1.12, "Bader": 2.04}, "dipole_moment_D": 3.25, "highest_filled_level_eV": -5.29, "orbital_gap_eV": 4.16, "zero_point_energy_kJ_per_mol": 857.0, "entropy_at_298_K_J_per_mol_K": 604, "strongest_harmonic_infrared_bands_[cm⁻¹,km/mol]": [[1203, 220], [1247, 230], [2924, 279], [2938, 874], [2970, 174]], "atoms_Å": "Lu 0.000 0.000 0.000; C -1.566 0.733 -2.530; C -2.040 -0.675 -2.211; N -1.294 -1.243 -1.122; C -1.617 -2.626 -0.908; H -1.689 1.406 -1.672; H -0.509 0.726 -2.833; H -2.122 1.174 -3.358; H -1.939 -1.294 -3.120; H -3.123 -0.645 -1.995; H -1.022 -3.037 -0.088; H -1.425 -3.244 -1.801; H -2.677 -2.776 -0.646; C 2.238 -2.012 -0.599; C 2.024 -2.149 0.899; N 1.101 -1.160 1.386; C 1.005 -1.170 2.820; H 1.302 -2.146 -1.156; H 2.940 -2.754 -0.980; H 2.663 -1.027 -0.840; H 1.678 -3.175 1.117; H 3.001 -2.053 1.405; H 1.978 -0.981 3.306; H 0.310 -0.399 3.164; H 0.641 -2.133 3.212; C 1.059 2.489 1.440; C -0.429 2.504 1.747; N -1.122 1.478 1.017; C -2.548 1.574 1.169; H 1.595 3.268 1.985; H 1.521 1.534 1.718; H 1.235 2.678 0.372; H -0.569 2.397 2.838; H -0.831 3.501 1.496; H -2.869 1.458 2.217; H -2.940 2.546 0.827; H -3.050 0.793 0.592"}}], "notes_on_the_results": {"remarks": ["The dimer is bridged by 2 NEtMe."]}, "run_times": ["search over shapes, conformers and spins, with the learned potential OrbMol-v2, 2 runs (37 to 74 atoms): 494 to 2,167 s each on 4 vCPUs (AMD EPYC, Intel Xeon).", "PBE0-D3(BJ) relaxations and vibrations, in the DFT code (74 atoms): 224 s on one H200.", "single points in four functionals, with PBE0's charges and bond orders, in the DFT code (74 atoms): 63 s on one H200.", "PBE0-D3(BJ) relaxations and vibrations, in the DFT code (37 atoms): 714 s on 16 vCPUs (AMD EPYC).", "single points in four functionals, with PBE0's charges and bond orders, in the DFT code (37 atoms): 297 s on 16 vCPUs (AMD EPYC).", "PBE0 single points without and with spin–orbit coupling, in the DFT code (74 atoms): 89 s on 32 vCPUs (Intel Xeon).", "PBE0 single points without and with spin–orbit coupling, in the DFT code (37 atoms): 50 s on 16 vCPUs (AMD EPYC)."]}